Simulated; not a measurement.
{"film": "amorphous SnO₂", "guest": "Fe", "method": "Plane-wave PAW DFT in our DFT code, at Γ, in fixed periodic cells with one added atom of the guest. Many starts were proposed by a learned potential, and r²SCAN found every structure here, with a cutoff of 330 eV, coarse grids and a held total spin. Energies are single points at those structures, with a free spin and the program's search for lower electronic states, in r²SCAN, r²SCAN+rVV10 and PBEsol at 570 eV, and in HSE06 and DD-PBE0 at 510 eV. (The cutoffs are smooth, and the program's warnings quote their upper ends, 10% higher.) Another method may prefer another site, spin or path than r²SCAN's. DD-PBE0 is PBE0 with 1/ε∞ of exact exchange, here 0.23. A full shell with a wide gap was tested for a magnetic state only in r²SCAN. There is no spin–orbit coupling, and no thermal or zero-point term. A cell's highest filled and lowest empty Kohn–Sham levels are given where they lie at the guest, shifted for its images, which can put them outside the gap.", "cells": "The film is modelled by 6 periodic cells, with no surface, which were chosen from 8 for a low energy and a wide gap. First the learned potential PET-MAD-S 1.6 quenched them from the melt at a median rate of about 60 K/ps, with springs to keep hot anions from pairing. r²SCAN, in an earlier build of our DFT code, then aged each by keeping whichever of over 100 local disturbances lowered it, and r²SCAN+rVV10 relaxed it to zero stress. This record uses 2 of them.", "check_against_measurements": "We found no measured energy of solution or charge level to check these against. Ten ions' bonds in silica, two silicate glasses and As₂Se₃ were a mean of 3.7% from those in X-ray absorption, and mostly too long, which missed our mark of 3%. The measured ions have compensating charges nearby, which these lack, and six are in a glass of another composition.", "known_errors": "Cells scatter by a median 0.14 eV, and in 10 trials another seed's first search moved the stablest energy by a mean of 0.15 eV (each about 6% of a typical one), and at worst by 0.65 eV. In cells four times as large, 9 energies at charge +1 moved by a mean of 0.02 eV (about 1%), 16 at +2 by 0.10 eV (2%), and 10 at higher charges by 0.25 eV (5%), and at worst by 0.53 eV. About a tenth of charged sites have a potential that is centred away from the guest, and can be further off. VASP's r²SCAN, at the same structures, differed from 21 energies of solution by a mean of 0.04 eV (1.5%). A search twice as hard found a site over 0.1 eV lower for 16 of 81 charges, and ended that much higher for 3. Real films have rarer and deeper sites, and other defects, than a few small cells do, and their density may differ.", "film_alone": {"atoms_in_a_cell": {"O": 70, "Sn": 35}, "density_g_per_cm3": 6.86, "r²SCAN_permittivity_at_Γ_as_a_median_of_three_cells": {"static": 14.66, "optical": 4.26}, "gap_at_Γ_eV": {"r²SCAN": 1.22, "r²SCAN+rVV10": 1.19, "PBEsol": 0.62, "HSE06": 2.26, "DD-PBE0": 2.8}}, "definitions": "An energy of solution is that of moving one atom from its own crystal (ferromagnetic bcc Fe, relaxed in each semilocal method on a dense mesh), or from the vacuum, to the lowest site found in a cell. Any electrons go to or from the middle of that method's gap. A real contact sets another Fermi level, and each eV higher adds the charge × 1 eV, so a negative energy needn't mean that the metal dissolves. A charge is the whole cell's, and needn't be the guest's oxidation state. Its images are corrected by Kumagai and Oba's scheme. Charges from −1 to +3 were tried. A learned potential relaxed over 100 starts in a cell, in its voids and its bonds, and at each charge r²SCAN relaxed the lowest few and some others. In cell 1 r²SCAN also started from low sites found there for Ni. In cell 2 r²SCAN also started from low sites found there for Ni. The guest replaces no atom, so a slow reaction with the film could end lower. A charge has values only if r²SCAN leaves no loose electron, hole or spin in the film in at least half of the cells, though the film's own bonds may take up or give a pair of electrons. A level under 0 or over the gap lies in a band. Two of the film's atoms count as bonded up to 0.33 Å over their covalent radii's sum, unless both are Si, Ge, B or P and they share two or more N, O or C neighbours. A bond is listed as broken or made only if their distance also changes by over 0.5 Å, and a metal's contacts with metals, Si or Ge aren't listed.", "stablest_charge_at_mid-gap": {"r²SCAN": "+3", "r²SCAN+rVV10": "+3", "PBEsol": "+3", "HSE06": "+3", "DD-PBE0": "+3"}, "its_mean_energy_of_solution_eV": {"from_its_crystal": {"r²SCAN": -4.6, "r²SCAN+rVV10": -4.73, "PBEsol": -3.81}, "from_the_free_atom": {"r²SCAN": -9.22, "r²SCAN+rVV10": -9.61, "PBEsol": -9.47, "HSE06": -9.49, "DD-PBE0": -9.49}}, "references'_moments_μB": {"the_free_atom": 4.0, "an_atom_of_its_crystal": {"r²SCAN": 2.6, "r²SCAN+rVV10": 2.6, "PBEsol": 2.1}}, "methods_agree_on": {"the_sign_from_its_crystal": true, "the_sign_from_the_free_atom": true}, "by_charge": {"+3": {"mean_from_its_crystal_eV": {"r²SCAN": -4.6, "r²SCAN+rVV10": -4.73, "PBEsol": -3.81}, "mean_from_the_free_atom_eV": {"r²SCAN": -9.22, "r²SCAN+rVV10": -9.61, "PBEsol": -9.47, "HSE06": -9.49, "DD-PBE0": -9.49}, "r²SCAN_lowest_sites": {"cell 1": {"from_its_crystal_eV": -3.98, "the_same_in_VASP_6.6.1_eV": -3.94, "charge_correction_in_that_eV": 1.06, "film's_bonds_changed": {"broken": {"Sn–O": 3}, "made": {"Sn–O": 2}}, "neighbours_Å": "O 1.88, O 1.89, O 1.94, O 1.98, O 2.14", "guest's_Bader_charge_e": 1.83, "cell's_moment_μB": 5.0, "guest's_Hirshfeld_moment_μB": 4.06, "highest_filled_level": {"over_the_film's_valence_edge_eV": -0.53, "share_on_the_guest": 0.31}, "atoms_within_3.6_Å_of_the_guest_xyz": "O -1.13 0.22 1.49; O 0.85 1.62 0.49; O 0.94 -1.69 0.15; O -1.25 0.00 -1.53; O 1.35 0.44 -1.61; O 2.09 -0.40 2.01; Sn -0.60 2.46 1.63; Sn -0.26 1.05 -2.90; Sn 2.44 -1.31 -1.42; O -2.00 2.51 0.15; Sn 2.61 1.82 -0.57; Sn -2.81 -0.83 1.60; Sn 1.51 -2.26 2.21; O 3.53 0.02 -0.25; Sn 0.14 -3.52 -0.54"}, "cell 2": {"from_its_crystal_eV": -5.22, "charge_correction_in_that_eV": 0.83, "film's_bonds_changed": {"broken": {"Sn–O": 31}, "made": {"Sn–O": 31}}, "neighbours_Å": "O 1.83, O 1.83, O 1.86, O 1.87", "guest's_Bader_charge_e": 1.8, "cell's_moment_μB": 5.0, "guest's_Hirshfeld_moment_μB": 4.02, "highest_filled_level": {"over_the_film's_valence_edge_eV": -0.53, "share_on_the_guest": 0.3}, "atoms_within_3.6_Å_of_the_guest_xyz": "O -1.45 -1.06 0.30; O 1.46 -0.15 1.11; O 0.80 -1.07 -1.29; O -0.06 1.77 -0.61; O -0.96 0.15 2.91; Sn 3.13 0.20 -0.18; O -2.73 0.66 -1.54; Sn 0.99 3.00 0.71; Sn -2.08 -1.40 2.21; O 0.19 0.97 -3.28; Sn -1.43 2.09 -2.31; Sn -1.99 -2.71 -0.75; O 2.76 2.07 0.19; Sn 0.66 -1.01 -3.32; O 1.36 2.09 2.51; O -0.74 3.02 1.73; Sn 1.69 -2.98 -1.02; O -1.29 -2.00 -2.70"}}}}, "charges_with_no_value": {"−1": "In r²SCAN an electron lies in the film, away from the guest, in most or all of the cells.", "0": "In r²SCAN an electron lies in the film, away from the guest, in most or all of the cells.", "+1": "In r²SCAN an electron lies in the film, away from the guest, in most or all of the cells.", "+2": "In r²SCAN an electron lies in the film, away from the guest, in most or all of the cells."}, "doubts": ["Some of these results are doubtful; see the notes after them."], "notes_on_the_results": {"doubts": ["At charge +3 in cell 2, the film ends 0.72 eV lower in r²SCAN once the guest is taken out again, and that gain isn't counted."]}, "run_times": ["relaxations with a learned potential, and not DFT, 20 runs (106 atoms): 3 to 14 s each on one shared H100.", "relaxations at each charge, in r²SCAN at the searches' cutoff, in our DFT code, 2 runs (106 atoms): 124 to 140 s each on one H100.", "relaxations at each charge, in r²SCAN at the searches' cutoff, in our DFT code, 3 runs (106 atoms): 185 to 620 s each on 4 vCPUs (AMD EPYC 9755).", "relaxations of the film with the guest taken out, in r²SCAN at the searches' cutoff, in our DFT code, 4 runs (105 atoms): 123 to 268 s each on 4 vCPUs (AMD EPYC 9755).", "single points in r²SCAN, with the search for lower states, in our DFT code, 3 runs (105 atoms): 49 to 59 s each on 8 vCPUs (AMD EPYC 9755).", "single points in r²SCAN, then r²SCAN+rVV10, then PBEsol, with the search for lower states, in our DFT code, 4 runs (105 to 106 atoms): 126 to 317 s each on 8 vCPUs (AMD EPYC, AMD EPYC 9755).", "single points in HSE06, then DD-PBE0, with the search for lower states, in our DFT code, 2 runs (105 atoms): 25 to 34 s each on one H200.", "single points in HSE06, then DD-PBE0, with the search for lower states, in our DFT code, 2 runs (106 atoms): 27 to 39 s each on one H100.", "the free atom in r²SCAN, in our DFT code (1 atoms): 56 s on 8 vCPUs (AMD EPYC).", "the free atom in r²SCAN+rVV10, in our DFT code (1 atoms): 90 s on 8 vCPUs (AMD EPYC).", "the free atom in PBEsol, in our DFT code (1 atoms): 75 s on 8 vCPUs (AMD EPYC).", "the free atom in HSE06, in our DFT code (1 atoms): 60 s on 8 vCPUs (AMD EPYC).", "the free atom in DD-PBE0, in our DFT code (1 atoms): 337 s on 8 vCPUs (Intel Xeon).", "the guest's own crystal, relaxed in r²SCAN, in our DFT code (1 atoms): 8 s on 8 vCPUs (AMD EPYC).", "the guest's own crystal, relaxed in r²SCAN+rVV10, in our DFT code (1 atoms): 10 s on 8 vCPUs (AMD EPYC).", "the guest's own crystal, relaxed in PBEsol, in our DFT code (1 atoms): 7 s on 8 vCPUs (AMD EPYC)."]}